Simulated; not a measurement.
{"formula": "HgGeTe", "space_group": "P3m1", "property": "phonon spectrum", "method": {"name": "harmonic phonons by finite displacements in r²SCAN+rVV10", "program": "The DFT code for the forces and phonopy 4.13 for the interpolation, with our own scripts for the force constants and sums", "known_error": "In our tests on crystals that r²SCAN makes metals without moments, the entropy at 298 K was typically 2% from the measured one and at worst 13% too low (13 crystals), the highest optical frequency at Γ, without any longitudinal shift, typically 4% and at worst 14% (14), and the zone's boundary wasn't tested."}, "notes": ["The force constants are from frozen waves at 4 distinct wavevectors, on a superlattice that is at least 8 Å across.", "The electrons are smeared by 0.15 eV, which weakens any anomaly that comes from the Fermi surface.", "On a superlattice under 10 Å across the displacements may be off by 5% or more, since it has few of the long waves on which they rest.", "The sums over the modes are given whether or not the crystal survives to each temperature, and leave out anharmonicity, thermal expansion and the electrons' part.", "The k-points can move a metal's low modes far: in our tests a denser mesh raised one by half in one metal, and made a large imaginary one real in another.", "An instability that the Fermi surface causes between the calculated wavevectors could be missed, as could a weak one to a uniform strain.", "The Debye temperature is that of a Debye spectrum with the same mean frequency, and can lie far from the usual one, which rests on the sound waves.", "The dispersion's lines are in the reciprocal axes of the conventional cell, and run from Γ up to the wave that doubles the primitive cell. A point with * is interpolated, which is least sure for the lowest branches, and can make a real mode imaginary. On a superlattice under 10 Å across, a low mode with * can be off by half or more, as one was in our test of HfVGe.", "The values leave out spin–orbit coupling."], "structure": {"cell": {"a": 4.114, "c": 5.531}, "sites": [["Hg", "1a", 0, 0, 0], ["Ge", "1b", "1/3", "2/3", 0.316], ["Te", "1c", "2/3", "1/3", 0.5908]], "relaxed_in": "r²SCAN+rVV10", "starting_structure": "a calculated one from the Alexandria database"}, "values": {"has_imaginary_modes": false, "highest_frequency_cm-1": 180, "optical_frequencies_at_gamma_cm-1": [64, 64, 84, 114, 114, 165], "frequencies_at_zone_boundary_cm-1": {"A": [33, 33, 52, 52, 55, 65, 132, 132, 180], "L": [34, 35, 52, 79, 79, 87, 103, 135, 152], "M": [42, 42, 54, 65, 66, 92, 110, 125, 165]}, "dispersion_cm-1": {"(ζ, 0, 0)": {"ζ = 0": [0, 0, 0, 64, 64, 84, 114, 114, 165], "ζ = 1/8*": [15, 19, 29, 63, 64, 79, 116, 120, 162], "ζ = 1/4*": [30, 35, 46, 61, 63, 75, 120, 128, 158], "ζ = 3/8*": [41, 42, 51, 62, 63, 85, 120, 123, 162], "ζ = 1/2": [42, 42, 54, 65, 66, 92, 110, 125, 165]}, "(ζ, ζ, 0)": {"ζ = 0": [0, 0, 0, 64, 64, 84, 114, 114, 165], "ζ = 1/6*": [34, 41, 48, 58, 72, 73, 118, 135, 154], "ζ = 1/4*": [40, 44, 52, 67, 81, 86, 118, 137, 146], "ζ = 1/3*": [41, 42, 51, 76, 80, 103, 124, 133, 134], "ζ = 1/2": [42, 42, 54, 65, 66, 92, 110, 125, 165]}, "(0, 0, ζ)": {"ζ = 0": [0, 0, 0, 64, 64, 84, 114, 114, 165], "ζ = 1/8*": [9, 9, 16, 63, 63, 83, 117, 117, 167], "ζ = 1/4*": [19, 19, 32, 59, 59, 78, 124, 124, 173], "ζ = 3/8*": [29, 29, 46, 54, 54, 71, 130, 130, 178], "ζ = 1/2": [33, 33, 52, 52, 55, 65, 132, 132, 180]}}, "density_of_states": {"bin_width_cm-1": 10, "percent_of_modes": [0, 1, 2, 11, 15, 8, 12, 10, 7, 3, 0, 7, 7, 8, 4, 5, 2, 0, 0]}, "mean_frequency_cm-1": 83, "mean_frequency_by_element_cm-1": {"Hg": 49, "Ge": 111, "Te": 90}, "debye_temperature_of_the_mean_frequency_K": 160, "widest_gap_cm-1": 0, "zero_point_energy_meV_per_atom": 15.5, "vibrational_free_energy_meV_per_atom": {"50 K": 13, "100 K": 3, "200 K": -32, "298 K": -80, "600 K": -269, "1000 K": -582}, "vibrational_entropy_J_per_K_mol_atoms": {"50 K": 12.1, "100 K": 25.3, "200 K": 41.4, "298 K": 51.1, "600 K": 68.4, "1000 K": 81.1}, "isochoric_heat_capacity_J_per_K_mol_atoms": {"50 K": 15.9, "100 K": 21.8, "200 K": 24.1, "298 K": 24.5, "600 K": 24.8, "1000 K": 24.9}, "isochoric_specific_heat_at_298_K_J_per_g_K": 0.184, "mean_on_site_force_constant_N_per_m": {"Hg": 32, "Ge": 59, "Te": 70}, "rms_displacement_along_one_axis_at_298_K_Å": {"Hg": 0.144, "Ge": 0.134, "Te": 0.122}, "rms_displacement_along_one_axis_at_0_K_Å": {"Hg": 0.043, "Ge": 0.051, "Te": 0.042}, "rms_displacement_by_axis_at_298_K_Å": {"Hg": {"c": 0.133, "perpendicular to c": 0.149}, "Ge": {"c": 0.142, "perpendicular to c": 0.13}, "Te": {"c": 0.135, "perpendicular to c": 0.114}}}, "ground_state": {"method": "r²SCAN+rVV10", "program": "dft", "energy_above_hull_meV_per_atom": 131, "magnetic_order": "none"}, "notes_on_the_results": {"notes": ["The zone's boundary is listed only where a wave doubles the cell. The softest mode there has 52% of its kinetic energy on Hg, 28% on Te and 20% on Ge, and moves the atoms mostly perpendicular to c.", "The spectrum has no gap wider than 6 cm⁻¹."]}, "run_times": {"this_property": ["r²SCAN+rVV10 single point (3 atoms, 2,304 k-points): 30 s on 4 vCPUs (AMD EPYC).", "r²SCAN+rVV10 single point, 21 runs: from 19 s (3 atoms, 2,304 k-points) to 43 s (6 atoms, 1,152 k-points) on 16 vCPUs (AMD EPYC), summing to 11 min.", "phonopy, phonon spectrum and thermal properties from given force constants (3 atoms): 2 s on 4 vCPUs (AMD EPYC).", "phonopy, phonon density of states from given force constants (3 atoms): 2 s on 4 vCPUs (AMD EPYC).", "phonopy, phonon dispersion from given force constants (3 atoms): 2 s on 4 vCPUs (AMD EPYC).", "Together these used 3.0 vCPU-hours."]}}